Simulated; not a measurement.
{"material": "amorphous SiO₂/largely crystalline HfO₂ with an oxide layer of 75% Be and 25% Ca", "family": "dipole layers between amorphous silica and largely crystalline hafnia", "design": {"dopant": "Be", "codopant": "Ca", "share": 25}, "added_cations_1e14_per_cm2": {"Be": 5.44, "Ca": 1.81}, "method": "Learned potentials made this structure. NEP89 quenched the two films, and PET-MAD relaxed them, and then, with every mass set to 25 u, melted the middle of the stack at 5000 K, held it at 3200 K for 4.5 ps, cooled it to 1400 K in 9 ps and then to 100 K, and relaxed it. r²SCAN at 500 eV (PAW, Γ point, dipole correction) then relaxed it for up to 12 steps, towards 0.12 eV/Å. Atoms tagged 0 stayed where the potentials put them, and those tagged 2 moved as one body. The undoped stacks' and crystalline oxides' values were calculated beforehand in the DFT code, with the same PAW files. A threshold shift is the vacuum step of a blank, which is the same stack with a layer of HfO₂, less this stack's.", "check_against_measurements": "This method missed its check: for six elements, differences between mean shifts were 0.32 V off, where 0.25 was allowed and predicting no change gives 0.44. That supports a large change's direction, and not its size. The other quantities are unchecked. No measured shift was compared for Be. No measured shift was compared for Ca.", "limits": "There is no silicon channel, gate metal or fixed charge, and the layer was put at the interface by hand. The potentials have no explicit long-range electrostatics. PET-MAD's energies favour large dipoles more than r²SCAN's do, so it probably exaggerates differences between layers. The slab's free faces can set its gap. The melt's height is fixed by an assumed volume for each oxide, which the added thickness mostly repeats.", "note": "This is one small glass. Its step scatters from glass to glass by 0.6 to 1.2 V, depending on the layer, so only the mean of many is a prediction. A state's shares are as the DFT code divides it among the atoms, and another division would give other shares.", "zero_of_the_shifts": "The blank only adds HfO₂ to HfO₂, which should shift nothing, yet its vacuum step lies 0.26 ± 0.05 V from that of the stack with no layer, for an unknown cause. So the zero of these shifts is unsure by about that much, and those from the blank were mostly more negative than the measured ones. This layer's mean shift is negative from the blank and positive from the stack with no layer, so the calculation doesn't show which way it moves a threshold.", "threshold_shift_of_all_cells_V": {"mean": -0.222, "standard_error": 0.069, "cells": 128, "mean_from_the_stack_with_no_layer": 0.042}, "r2SCAN": {"vacuum_step_hafnia_less_silica_eV": -0.966, "slab_gap_eV": 4.527, "highest_filled_state_shares": {"O": 0.95, "Si": 0.0, "Hf": 0.05, "Ca": 0.0, "Be": 0.0}, "lowest_empty_state_shares": {"O": 0.46, "Si": 0.02, "Hf": 0.49, "Ca": 0.03, "Be": 0.01}, "threshold_shift_V": -0.372, "largest_force_left_eV_per_angstrom": 0.098, "dopants": {"Be": {"effective_coordination_number": 3.4, "oxygen_bond_angstrom": 1.597, "share_of_its_oxygens_on_Si": 0.42, "share_of_its_oxygens_on_Hf": 0.58}, "Ca": {"effective_coordination_number": 3.87, "oxygen_bond_angstrom": 2.323, "share_of_its_oxygens_on_Si": 0.86, "share_of_its_oxygens_on_Hf": 0.14}}, "Si_O_Si_bridges": 42, "oxygens_on_one_Si": 12, "O_O_bonds": 0}, "structure_from_the_learned_potentials": {"cell_angstrom": [10.5, 10.5, 28.0], "elements": "O Si O O O O Si O O O Si O O O Si O O Si O Si O Si O O O Si O Si Si O Si Si O O O O Si O O O O O Si O O O O O Si Si Si Si O O O O O O O O Si O O Si Si Si O O Si O Si O Hf O O O Hf Hf Hf O O O Hf Hf O O O Hf Hf O O Hf O O O O Hf O O Hf Hf Hf O O O O O O Hf O Hf O O O O O Hf O Hf Hf O Hf O Hf O O O O O O Hf O Hf O O O O O Hf Hf O O O O Ca O O Be Be O O Be O O Be Be Be Ca O O", "tags": "1010111101100101101110101000101111011100001000010010101001000001011011002222222111221221121211111221122211222111212121212121212122112212121112111111111111111111", "positions_angstrom": [[8.154, 3.143, 13.771], [9.276, 6.598, 8.915], [2.708, 8.264, 11.375], [2.996, 5.014, 5.198], [9.191, 0.052, 10.232], [6.247, 8.712, 13.129], [1.989, 5.04, 15.052], [6.921, 0.164, 11.366], [1.563, 6.036, 6.929], [8.77, 6.4, 10.408], [0.2, 0.055, 10.813], [9.256, 2.443, 7.483], [2.486, 1.594, 8.923], [8.194, 8.351, 14.934], [8.118, 1.306, 7.372], [7.805, 0.165, 14.006], [4.018, 4.682, 12.282], [5.619, 5.34, 8.469], [3.388, 0.254, 11.384], [2.765, 9.559, 10.403], [9.404, 4.612, 12.042], [3.418, 9.474, 7.452], [3.11, 2.221, 12.977], [8.483, 7.932, 8.397], [5.252, 0.702, 13.188], [4.455, 5.193, 5.901], [5.246, 6.572, 5.539], [1.819, 4.564, 6.266], [8.706, 9.918, 15.166], [4.248, 5.209, 7.559], [4.254, 1.394, 12.11], [1.464, 2.598, 9.792], [1.675, 4.253, 13.622], [8.204, 2.415, 11.087], [0.328, 7.123, 8.862], [8.122, 6.695, 12.936], [6.594, 10.292, 12.932], [2.152, 3.597, 10.909], [0.644, 3.569, 8.77], [4.739, 2.2, 7.615], [10.146, 8.079, 6.488], [4.772, 8.794, 6.876], [9.334, 6.272, 11.95], [6.522, 4.073, 7.95], [7.016, 1.912, 6.338], [3.622, 9.763, 9.055], [6.17, 6.789, 7.997], [4.964, 2.528, 11.156], [5.922, 2.996, 6.859], [5.887, 7.631, 6.624], [7.876, 1.004, 10.336], [8.675, 8.676, 6.971], [1.249, 9.818, 9.841], [8.685, 10.321, 7.02], [0.591, 1.65, 10.776], [0.257, 4.085, 6.163], [2.465, 3.141, 6.787], [0.204, 7.05, 12.192], [2.119, 8.528, 7.305], [7.323, 1.287, 8.786], [10.026, 3.853, 7.616], [3.101, 0.407, 6.719], [5.366, 3.873, 5.599], [5.271, 4.136, 11.336], [0.922, 7.451, 7.368], [8.172, 3.586, 12.223], [6.682, 4.323, 12.074], [9.201, 5.213, 8.016], [2.654, 3.724, 12.446], [5.281, 5.097, 10.03], [3.167, 1.871, 7.467], [7.318, 8.254, 6.134], [9.636, 2.451, 21.272], [8.281, 9.455, 22.733], [3.031, 5.951, 22.742], [8.281, 5.95, 22.734], [9.649, 5.95, 21.265], [6.98, 4.198, 22.372], [9.649, 9.452, 21.264], [9.397, 5.922, 19.055], [4.099, 9.441, 19.191], [6.685, 7.907, 17.188], [1.734, 7.7, 22.372], [6.986, 7.701, 22.364], [1.603, 6.073, 18.442], [8.223, 0.715, 20.782], [5.831, 2.453, 22.8], [7.285, 4.265, 15.166], [8.079, 7.701, 18.698], [2.973, 4.193, 20.791], [7.288, 3.489, 16.944], [1.726, 0.703, 22.38], [6.937, 5.814, 18.676], [1.583, 9.549, 18.881], [4.385, 4.402, 17.201], [8.688, 5.668, 15.873], [5.346, 9.54, 17.659], [0.579, 2.451, 22.802], [5.502, 4.199, 20.988], [5.407, 2.431, 17.362], [2.828, 4.338, 18.577], [4.397, 5.951, 21.27], [0.253, 4.198, 20.989], [5.841, 5.956, 22.792], [10.331, 9.933, 15.12], [6.793, 2.415, 18.996], [2.985, 7.703, 20.788], [5.501, 0.705, 20.988], [4.385, 2.452, 21.279], [9.376, 2.204, 19.126], [2.525, 0.933, 18.675], [4.091, 6.059, 19.124], [5.842, 9.45, 22.794], [6.813, 9.49, 19.081], [5.512, 7.703, 20.976], [5.902, 5.725, 15.532], [6.98, 0.704, 22.371], [6.399, 0.69, 17.144], [4.396, 9.453, 21.272], [0.125, 9.622, 17.353], [3.022, 2.454, 22.76], [2.68, 7.858, 18.586], [8.224, 4.192, 20.783], [8.195, 4.035, 18.686], [0.59, 5.955, 22.796], [3.508, 5.525, 14.862], [3.03, 9.454, 22.744], [4.075, 2.551, 19.036], [0.253, 0.705, 20.989], [2.972, 0.715, 20.793], [5.421, 6.26, 17.461], [1.564, 2.787, 18.864], [1.728, 4.198, 22.378], [8.273, 2.453, 22.751], [0.754, 1.031, 17.456], [0.264, 7.702, 20.979], [5.423, 3.224, 15.305], [8.236, 7.703, 20.778], [7.895, 0.675, 18.658], [0.014, 5.675, 17.16], [9.377, 9.466, 19.077], [0.589, 9.448, 22.795], [1.747, 4.307, 16.488], [0.94, 6.289, 15.276], [3.946, 7.309, 13.12], [0.479, 9.856, 12.246], [3.896, 0.723, 17.202], [1.526, 7.763, 15.239], [7.491, 7.856, 13.587], [9.916, 3.842, 17.521], [9.481, 7.667, 17.134], [1.208, 8.224, 12.387], [8.65, 10.376, 16.758], [1.589, 8.358, 16.684], [8.575, 7.204, 15.908], [4.662, 4.611, 15.505], [0.172, 2.474, 18.129], [1.624, 0.076, 13.986], [2.052, 8.333, 13.907], [4.151, 7.861, 17.161]]}, "structure_after_r2SCAN": {"cell_angstrom": [10.5, 10.5, 28.0], "elements": "O Si O O O O Si O O O Si O O O Si O O Si O Si O Si O O O Si O Si Si O Si Si O O O O Si O O O O O Si O O O O O Si Si Si Si O O O O O O O O Si O O Si Si Si O O Si O Si O Hf O O O Hf Hf Hf O O O Hf Hf O O O Hf Hf O O Hf O O O O Hf O O Hf Hf Hf O O O O O O Hf O Hf O O O O O Hf O Hf Hf O Hf O Hf O O O O O O Hf O Hf O O O O O Hf Hf O O O O Ca O O Be Be O O Be O O Be Be Be Ca O O", "tags": "1010111101100101101110101000101111011100001000010010101001000001011011002222222111221221121211111221122211222111212121212121212122112212121112111111111111111111", "positions_angstrom": [[8.221, 3.251, 13.757], [9.276, 6.598, 8.915], [2.603, 8.24, 11.232], [2.996, 5.014, 5.198], [9.098, -0.02, 10.201], [6.142, 8.695, 12.888], [1.766, 5.243, 14.756], [6.692, 0.139, 11.135], [1.563, 6.036, 6.929], [8.674, 6.43, 10.373], [0.128, 0.036, 10.695], [9.256, 2.443, 7.483], [2.486, 1.594, 8.923], [8.171, 8.549, 14.513], [8.118, 1.306, 7.372], [7.667, 0.318, 13.626], [3.98, 4.672, 12.214], [5.619, 5.34, 8.469], [3.179, 0.286, 11.336], [2.658, 9.56, 10.324], [9.37, 4.58, 11.874], [3.418, 9.474, 7.452], [3.011, 2.251, 12.912], [8.483, 7.932, 8.397], [5.08, 0.632, 13.066], [4.455, 5.193, 5.901], [5.246, 6.572, 5.539], [1.819, 4.564, 6.266], [8.598, 10.134, 14.782], [4.248, 5.209, 7.559], [4.114, 1.402, 12.018], [1.44, 2.574, 9.762], [1.521, 4.315, 13.415], [8.174, 2.314, 11.114], [0.328, 7.123, 8.862], [7.965, 6.536, 12.89], [6.429, 10.285, 12.697], [2.141, 3.587, 10.826], [0.644, 3.569, 8.77], [4.739, 2.2, 7.615], [10.146, 8.079, 6.488], [4.772, 8.794, 6.876], [9.246, 6.235, 11.897], [6.522, 4.073, 7.95], [7.016, 1.912, 6.338], [3.622, 9.763, 9.055], [6.17, 6.789, 7.997], [4.889, 2.506, 11.086], [5.922, 2.996, 6.859], [5.887, 7.631, 6.624], [7.812, 0.956, 10.301], [8.675, 8.676, 6.971], [1.171, 9.838, 9.684], [8.685, 10.321, 7.02], [0.51, 1.633, 10.692], [0.257, 4.085, 6.163], [2.465, 3.141, 6.787], [0.069, 7.075, 12.151], [2.119, 8.528, 7.305], [7.323, 1.287, 8.786], [10.026, 3.853, 7.616], [3.101, 0.407, 6.719], [5.366, 3.873, 5.599], [5.235, 4.099, 11.314], [0.922, 7.451, 7.368], [8.185, 3.526, 12.18], [6.647, 4.231, 12.09], [9.201, 5.213, 8.016], [2.599, 3.757, 12.359], [5.303, 5.084, 10.027], [3.167, 1.871, 7.467], [7.318, 8.254, 6.134], [9.376, 2.799, 20.806], [8.021, 9.802, 22.267], [2.77, 6.298, 22.276], [8.02, 6.298, 22.268], [9.388, 6.297, 20.799], [6.719, 4.546, 21.906], [9.388, 9.8, 20.798], [9.147, 6.253, 18.632], [3.872, 9.792, 18.707], [6.487, 8.248, 16.684], [1.474, 8.048, 21.906], [6.725, 8.049, 21.898], [1.387, 6.378, 18.085], [7.962, 1.062, 20.316], [5.571, 2.8, 22.334], [7.101, 4.659, 14.672], [7.815, 8.055, 18.254], [2.712, 4.541, 20.325], [6.969, 3.957, 16.494], [1.466, 1.05, 21.914], [6.698, 6.196, 18.236], [1.367, 9.874, 18.479], [4.211, 4.741, 16.739], [8.43, 5.976, 15.624], [5.114, 9.888, 17.166], [0.318, 2.799, 22.336], [5.241, 4.546, 20.522], [5.201, 2.773, 16.856], [2.626, 4.637, 18.13], [4.136, 6.299, 20.804], [-0.008, 4.546, 20.523], [5.58, 6.304, 22.326], [10.213, 10.186, 14.784], [6.56, 2.752, 18.495], [2.724, 8.051, 20.322], [5.24, 1.053, 20.522], [4.124, 2.8, 20.813], [9.131, 2.528, 18.661], [2.306, 1.257, 18.217], [3.88, 6.417, 18.639], [5.581, 9.797, 22.328], [6.562, 9.829, 18.597], [5.251, 8.05, 20.51], [5.645, 6.112, 14.977], [6.719, 1.051, 21.905], [6.189, 1.031, 16.646], [4.135, 9.8, 20.806], [-0.073, 9.926, 16.994], [2.762, 2.802, 22.294], [2.482, 8.167, 18.15], [7.963, 4.54, 20.317], [7.942, 4.385, 18.209], [0.329, 6.302, 22.33], [3.245, 5.806, 14.524], [2.77, 9.802, 22.278], [3.852, 2.873, 18.543], [-0.008, 1.053, 20.523], [2.711, 1.062, 20.327], [5.214, 6.598, 16.973], [1.334, 3.093, 18.468], [1.467, 4.546, 21.912], [8.012, 2.8, 22.285], [0.539, 1.349, 17.022], [0.003, 8.049, 20.513], [5.228, 3.566, 14.796], [7.976, 8.051, 20.312], [7.66, 1.013, 18.194], [-0.203, 5.992, 16.844], [9.13, 9.82, 18.652], [0.328, 9.796, 22.329], [1.585, 4.542, 16.2], [0.709, 6.485, 14.944], [3.916, 7.44, 13.016], [0.424, 9.825, 12.098], [3.652, 1.029, 16.7], [1.359, 7.928, 14.958], [7.378, 7.854, 13.351], [9.695, 4.156, 17.102], [9.296, 7.997, 16.776], [1.115, 8.264, 12.274], [8.442, 10.634, 16.338], [1.361, 8.583, 16.352], [8.408, 7.493, 15.592], [4.475, 4.929, 15.063], [-0.047, 2.795, 17.707], [1.589, 0.219, 13.77], [1.989, 8.474, 13.699], [3.945, 8.193, 16.676]]}, "run_times": ["melt and quench of 2 cells with the learned potential PET-MAD, 64 runs (160 atoms): 3,147 to 11,234 s each on 4 vCPUs (AMD EPYC, Intel Xeon).", "r²SCAN relaxation, 128 runs (160 atoms): 100 to 1,109 s each on 16 vCPUs (AMD EPYC, Intel Xeon).", "HSE06 single point, 4 runs (160 atoms): 388 to 697 s each on 16 vCPUs (AMD EPYC, Intel Xeon)."]}